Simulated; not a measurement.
{"fragment": "Mo((CH3)3CN)2(N(CH3)2)2", "formula": "MoC12H30N4", "covered_by": "CH3*, 8 in the cell, or 4.8 a nm²", "face": "tetragonal MoSi₂(112)", "about": "Part of a network of reactions for the thermal atomic layer deposition of MoSi2 on itself. The slab was cut from the crystal at rev-vdW-DF2's lattice (a = 3.215, c = 7.867 Å), and is 8.3 Å thick, with its lowest 57% of atoms held and Si outermost. In rev-vdW-DF2 it had the lowest surface energy of 19 endings of 9 low-index faces that aren't polar, each in its smallest cell, at chemical potentials midway between those of the film's equilibria with its two neighbouring solids. In rev-vdW-DF2's tests of this slab with Cl, CO and an adatom, a finer k-mesh than the energies' moved an energy of adsorption by up to 0.02 eV (1.8%), a wider cell (where the site was the same) by 0.03 eV (2.3%), and more held layers by 0.09 eV (7.4%), where the percentages are of those energies' mean size. Its outer atoms shift off their symmetric places, in patterns that lie within 0.02 eV a cell of one another. The film is taken to be this form of the crystal, though it may grow in another, or be amorphous.", "method": "Plane-wave PAW DFT in our DFT code. rev-vdW-DF2 made the structures and vibrations, from starts that learned potentials proposed, and r²SCAN+rVV10, optB88-vdW and RPBE are single points on those structures. optB88-vdW is close kin to rev-vdW-DF2, so their agreement shows little. RPBE has no dispersion, so it binds large fragments too weakly, to the slab and to each other. A star marks what is adsorbed. Energies are electronic, with no zero-point energy unless they say so. PET-MAD ran with D3 dispersion. The slab is Mo32Si80, with its lowest 64 atoms held, in a cell of 1.65 nm² by 32.5 Å, with a dipole correction. Its k-mesh is 2×2 shifted for structures and 2×2 shifted for energies, which are extrapolated from a Gaussian smearing of 0.2 eV. Each energy had a search for lower electronic states. rev-vdW-DF2's also tested for a magnet, and the other methods have spin only where it found one. In a bond or a structure the slab's atoms are marked (s) and the layer's (l), and z is from the slab's highest atom under the layer alone. Atoms count as bonded within 1.22 times the sum of their covalent radii plus 0.1 Å, and hollows of different stacking aren't told apart. Wavenumbers are with the slab held still, so by the reduced mass the stretch of a bond to one of its atoms is too low, by up to about half where that atom is much the lighter. The layer is held still too, so the stretch of a heavy atom's bond to one of its light atoms can be several times too low. The layer's copies are spectators, and whatever the equation names is added to them. Every structure has that same count, which stay whole on the slab but are arranged anew, and its energy is taken against the layer alone, as its own search arranged it, which needn't be the lowest way. What is added can squeeze the spectators into the rest of a small cell, which can cost more than on a wide face at this coverage. Only a metal atom that is added, bare or in a complex, may bond to spectators, and not if one of its ligands is their like. Any other bond to one counts as another species, and so as another step. Whether such a layer would form, or last at a process's temperature, isn't tested here.", "the_layer_alone_in_rev-vdW-DF2": {"copies_by_their_bonds": {"C to 1 Si": 8}}, "known_errors": ["Against 9 binding energies of H, O and small molecules on Ru, Rh and Ir, derived from measurements, the mean absolute error was 0.33 eV (29% of the mean size) in rev-vdW-DF2, 0.49 (43%) in r²SCAN+rVV10, 0.33 (29%) in optB88-vdW and 0.29 (25%) in RPBE. In rev-vdW-DF2, all of them were too strong. RPBE's error is mostly that of NH₃ and two alkanes, which it binds too weakly or not at all. In rev-vdW-DF2, 7 differences between them of over 0.2 eV (0.61 on average) were 25% off, and 100% had the right sign. So rev-vdW-DF2 missed our pass mark (0.2 eV and 25%, with differences under 50% off and 85% right in sign). Trends between faces are barely tested. No measured case had a halogen, a precursor or a large ligand, or was on Mo or a compound.", "In all 26 whole reactions that were checked against tabulated enthalpies (of metal halides, carbonyls and RuO₄), all four methods put the way from the gaseous precursor to the film too far uphill, by a mean 1.6 to 1.9 eV a molecule (47% to 57% of the mean size). Their spread doesn't show this error, and how it's shared among the steps is unknown.", "That check is of clean faces. Among spectators only two values were checked, water's binding among O on Ru and CO's barrier to burning among O on Rh (with 0.44 of a layer, against the measured 0.5), and the mean absolute error was 0.18 eV (20% of the mean size) in rev-vdW-DF2, 0.33 (37%) in r²SCAN+rVV10, 0.18 (21%) in optB88-vdW and 0.27 (30%) in RPBE. These are too few for a pass.", "A lower arrangement may exist. A fragment that is no step's reactant has seldom had such a start.", "Of 161 random states and tops on covered faces, a search twice as long from another seed found one lower by over 0.1 eV for 29 (18%), by 1.12 eV at most, and only a higher one for 25. It found one for 1 of the 2 that had none.", "In 14 random cases with no spin in the narrower cells, VASP's r²SCAN+rVV10 gave the saddles' heights over their two ends within 0.008 eV of this program's on average (1.0% of their mean size), and 0.04 eV at worst."], "search": "The learned potential PET-MAD relaxed 56 starts, and then 48 changes to the lowest. The starts brought the free molecule down onto the layer or into a hole in it, or took its poses from the clean face, so a lower form may lie behind a barrier. One more had DFT's state on the clean face, held while the spectators settled. Another learned potential relaxed the lowest again. DFT relaxed 5 of the proposed structures.", "reaction": "Mo((CH3)3CN)2(N(CH3)2)2(g) → Mo((CH3)3CN)2(N(CH3)2)2*", "its_energy_eV": {"covered": {"rev-vdW-DF2": -0.58, "r²SCAN+rVV10": -0.66, "optB88-vdW": -0.86, "RPBE": 0.37, "range": "1.23 eV, 199% of their mean size (0.28 eV without RPBE)", "signs": "differ, but only by RPBE's"}, "clean": {"rev-vdW-DF2": -3.08, "r²SCAN+rVV10": -3.47, "optB88-vdW": -3.25, "RPBE": -0.06}}, "rise_from_the_clean_face_eV": {"rev-vdW-DF2": 2.5, "r²SCAN+rVV10": 2.8, "optB88-vdW": 2.39, "RPBE": 0.43, "range": "2.37 eV, 117% of their mean size (0.41 eV without RPBE)", "signs": "agree"}, "entrance": {"about": "A rough estimate of what it costs to get through the layer. PET-MAD pressed the molecule through the layer onto the slab and lifted it off in several ways, and DFT relaxed only the highest point of the lowest one or two, with the height of its centre held and springs that keep its bonds from stretching far, which can raise it. A point whose layer then moved by over 0.8 Å is passed over, so the easiest way in may be lower. It lay 1.9 Å from the slab. That is no saddle, it includes any rearranging of the layer, and the factor has no entropy. In rev-vdW-DF2 it takes 2.1 eV/Å to hold it there, so it's on a steep slope, and the top lies elsewhere. The layer moved by up to 0.4 Å in that relaxation, so a point further in may lie higher.", "above_the_free_molecule_eV": {"r²SCAN+rVV10": 2.75, "optB88-vdW": 2.71, "RPBE": 7.11, "signs": "agree"}, "°C": [200, 300, 400], "log10_Boltzmann_factor": {"rev-vdW-DF2": [-31.5, -26.0, -22.2], "r²SCAN+rVV10": [-29.3, -24.2, -20.6], "optB88-vdW": [-28.9, -23.9, -20.3], "RPBE": [-75.8, -62.5, -53.3], "range": [46.9, 38.6, 33.0], "range_without_RPBE": [2.6, 2.1, 1.9]}}, "in_rev-vdW-DF2": {"bonded": "it lies clear of the slab", "bonded_on_the_clean_face": "Mo to 1 Mo and 2 Si; N to 1 Si (×2)", "bonds_to_the_slab_Å": "none, and the nearest contact is 4.03 Å", "own_bonds_Å": {"C2–C6": 1.54, "C6–C7": 1.54, "C6–C11": 1.54, "Mo1–N15": 1.77, "C6–N15": 1.44, "C16–C20": 1.54, "C20–C21": 1.54, "C20–C25": 1.54, "Mo1–N29": 1.77, "C20–N29": 1.44, "Mo1–N34": 1.98, "C30–N34": 1.45, "N34–C35": 1.45, "Mo1–N43": 1.98, "C39–N43": 1.45, "N43–C44": 1.45}, "bader_charge_e": -0.0, "bader_charges_e": {"Mo1": 2.17, "C2": 0.03, "C6": 0.41, "C7": 0.03, "C11": 0.03, "N15": -1.09, "C16": 0.03, "C20": 0.4, "C21": 0.03, "C25": 0.03, "N29": -1.09, "C30": 0.35, "N34": -1.09, "C35": 0.35, "C39": 0.36, "N43": -1.1, "C44": 0.34}, "work_function_eV": {"the_layer_alone": 4.2, "with_it": 4.12}, "wavenumbers_cm-1": "13 23 29 33 37 41 51 54 61 64 69 71 77 83 89 115 137 142 172 194 201 207 217 223 226 232 238 266 276 279 281 282 296 299 320 329 331 350 355 366 371 449 498 514 521 562 564 579 590 789 790 890 893 895 897 928 931 957 966 1006 1007 1011 1013 1040 1042 1065 1066 1106 1108 1123 1133 1156 1162 1185 1189 1192 1198 1204 1235 1238 1246 1332 1333 1334 1338 1364 1368 1386 1387 1407 1411 1415 1417 1421 1422 1425 1429 1430 1432 1435 1435 1436 1437 1438 1440 1442 1444 1453 1455 1459 1466 2832 2854 2859 2868 2875 2888 2899 2907 2929 2934 2935 2935 2940 2941 3002 3002 3004 3005 3006 3009 3009 3011 3013 3013 3016 3017 3018 3023 3044 3045", "to_the_nearest_spectators_Å": ["H18–H(l) 2.25", "H13–H(l) 2.34", "H41–H(l) 2.35"]}, "notes": ["Mo((CH3)3CN)2(N(CH3)2)2* is bound differently on the clean face (Mo to 1 Mo and 2 Si; N to 1 Si (×2)), so the two faces' values are of unlike states."], "run_times": ["a search for a fragment's layers with the learned potential PET-MAD (208 atoms): 7,774 s on 16 vCPUs (AMD EPYC).", "anneals by molecular dynamics, and relaxations with a learned potential, and not DFT (144 atoms): 62 s on one shared H100.", "relaxations with a learned potential, and not DFT, 2 runs (144 to 191 atoms): 2 to 3 s each on one shared H100.", "rev-vdW-DF2 relaxation of a slab in our DFT code, 7 runs (144 to 191 atoms): 224 to 6,971 s each on 16 vCPUs (AMD EPYC, Intel Xeon).", "rev-vdW-DF2 single point on a slab in our DFT code, with a search for lower electronic states, 7 runs (144 to 191 atoms): 41 to 906 s each on 16 vCPUs (AMD EPYC, Intel Xeon).", "a search for a fragment's poses with the learned potential PET-MAD (159 atoms): 3,012 s on 16 vCPUs (AMD EPYC).", "a search for a fragment's poses among spectators with the learned potential PET-MAD (191 atoms): 2,850 s on 16 vCPUs (AMD EPYC).", "a search for spectators' places around a held fragment with the learned potential PET-MAD (191 atoms): 431 s on 16 vCPUs (Intel Xeon).", "r²SCAN+rVV10 single point on a slab in our DFT code, with a search for lower electronic states, 4 runs (144 to 191 atoms): 103 to 481 s each on 16 vCPUs (AMD EPYC, Intel Xeon).", "optB88-vdW single point on a slab in our DFT code, with a search for lower electronic states, 4 runs (144 to 191 atoms): 51 to 79 s each on 16 vCPUs (AMD EPYC).", "RPBE single point on a slab in our DFT code, with a search for lower electronic states, 4 runs (144 to 191 atoms): 26 to 44 s each on 16 vCPUs (AMD EPYC).", "rev-vdW-DF2 force constants of an adsorbate by finite differences in our DFT code, 8 runs (191 atoms): 908 to 5,402 s each on 16 vCPUs (AMD EPYC, Intel Xeon).", "rev-vdW-DF2 relaxation with a molecule's height held in our DFT code, with the learned potential PET-MAD choosing the steps, 2 runs (191 atoms): 442 to 825 s each on 16 vCPUs (AMD EPYC, Intel Xeon)."]}